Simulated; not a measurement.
{"fragment": "O2", "formula": "O2", "face": "NiSi₂(111)", "about": "Part of a network of reactions for the thermal atomic layer deposition of NiSi2 on itself. The slab was cut from the crystal at rev-vdW-DF2's lattice (a = 5.437 Å), and is 10.9 Å thick, with its lowest 50% of atoms held and Si outermost. In rev-vdW-DF2 it had the lowest surface energy of 18 endings of 9 low-index faces that aren't polar, each in its smallest cell, at chemical potentials midway between those of the film's equilibria with its two neighbouring solids. In rev-vdW-DF2's tests of this slab with Cl, CO and an adatom, a finer k-mesh than the energies' moved an energy of adsorption by up to 0.02 eV (2.5%), a wider cell (where the site was the same) by 0.009 eV (1.1%), and more held layers by 0.01 eV (1.2%), where the percentages are of those energies' mean size.", "method": "Plane-wave PAW DFT. rev-vdW-DF2 made the structures and vibrations, from starts that learned potentials proposed, and r²SCAN+rVV10, optB88-vdW and RPBE are single points on those structures. optB88-vdW is close kin to rev-vdW-DF2, so their agreement shows little, and RPBE has no dispersion, so it binds large fragments too weakly. A star marks what is adsorbed. Each fragment is alone in its cell on a clean face, where a film that grows is crowded and rough. Energies are electronic, with no zero-point energy unless they say so. The slab is Ni36Si72, with its lowest 54 atoms held, in a cell of 1.15 nm² by 27.5 Å, with a dipole correction. Its k-mesh is 2×2 shifted for structures and 3×3 shifted for energies, which are extrapolated from a Gaussian smearing of 0.2 eV. Each energy had a search for lower electronic states. rev-vdW-DF2's also tested for a magnet, and the other methods have spin only where it found one. Free molecules and solids were relaxed in rev-vdW-DF2 too, in cells and meshes of their own, and each method has one cutoff for them and the slab. Atoms count as bonded within 1.22 times the sum of their covalent radii plus 0.1 Å, and hollows of different stacking aren't told apart. Wavenumbers are with the slab held still, so by the reduced mass the stretch of a bond to one of its atoms is too low, by up to about half where that atom is much the lighter.", "search": "The learned potential PET-MAD relaxed 40 starts, which were made by bringing the free molecule down onto the face, so a form that lies behind a barrier isn't among them. Another learned potential relaxed 48 more starts. DFT relaxed 4 of the proposed structures.", "known_errors": ["Against 9 binding energies of H, O and small molecules on Ru, Rh and Ir, derived from measurements, the mean absolute error was 0.33 eV (29% of the mean size) in rev-vdW-DF2, 0.49 (43%) in r²SCAN+rVV10, 0.33 (29%) in optB88-vdW and 0.29 (25%) in RPBE. In rev-vdW-DF2, all of them were too strong. RPBE's error is mostly that of NH₃ and two alkanes, which it binds too weakly or not at all. In rev-vdW-DF2, 7 differences between them of over 0.2 eV (0.61 on average) were 25% off, and 100% had the right sign. So rev-vdW-DF2 missed our pass mark (0.2 eV and 25%, with differences under 50% off and 85% right in sign). Trends between faces are barely tested. No measured case had a halogen, a precursor or a large ligand, or was on Mo or a compound.", "A random 75 early fragments were searched again, about three times as hard and from another seed. In rev-vdW-DF2 that found a state over 0.1 eV lower (3% of a mean formation energy) in 6 of them, by at most 0.8 eV. The larger ones among them had had about 50 to 65 starts on PET-MAD, where later ones have 112."], "first_starts_that_became_something_else_on_PET-MAD": {"2 O*": 40}, "adsorption_energy_eV": {"reaction": "O2(g) → O2*", "unpaired_electrons_in_the_gas": 2, "rev-vdW-DF2": -1.91, "r²SCAN+rVV10": -1.82, "optB88-vdW": -2.05, "RPBE": -1.36, "range": "0.69 eV, 39% of their mean size (0.23 eV without RPBE)", "signs": "agree"}, "formation_energy_eV": {"reaction": "2 H2O(g) → O2* + 2 H2(g)", "rev-vdW-DF2": 2.94, "r²SCAN+rVV10": 3.14, "optB88-vdW": 2.72, "RPBE": 3.36, "range": "0.64 eV, 21% of their mean size (0.42 eV without RPBE)", "signs": "agree"}, "desorption": {"about": "Whole, by detailed balance with an ideal gas, assuming that every collision sticks with no barrier, on 15 sites a nm². It may react sooner. The adsorbate's atoms vibrate harmonically on a rigid slab, with imaginary modes and those under 50 cm⁻¹ raised to that, which understates the entropy of what is loosely bound.", "°C": [200, 300, 400], "rev-vdW-DF2_zero_point_change_on_adsorbing_eV": 0.02, "free_energy_of_adsorption_at_10_Pa_eV": {"rev-vdW-DF2": [-0.81, -0.59, -0.37], "r²SCAN+rVV10": [-0.73, -0.5, -0.28], "optB88-vdW": [-0.96, -0.74, -0.51], "RPBE": [-0.26, -0.04, 0.18]}, "log10_rate_constant_per_s": {"rev-vdW-DF2": [-4.5, -1.1, 1.3], "r²SCAN+rVV10": [-3.6, -0.3, 2.0], "optB88-vdW": [-6.1, -2.4, 0.2], "RPBE": [1.4, 3.8, 5.4], "range": [7.5, 6.2, 5.2], "range_without_RPBE": [2.5, 2.1, 1.8]}}, "in_rev-vdW-DF2": {"bonded": "O to 1 Si (×2)", "bonds_to_the_slab_Å": {"O1–Si(s)": [1.68], "O2–Si(s)": [1.69]}, "own_bonds_Å": {"O1–O2": 1.62}, "bader_charge_e": -1.62, "bader_charges_e": {"O1": -0.83, "O2": -0.8}, "work_function_eV": {"clean": 4.74, "with_it": 5.42}, "largest_move_of_a_slab_atom_Å": 0.3, "wavenumbers_cm-1": "47 73 99 334 588 750", "structure_Å": "O1 0.00 0.00 1.56; O2 1.33 -0.87 1.88; Si(s) 0.91 -0.58 0.27"}, "doubts": ["Some of these results are doubtful; see the notes after them."], "notes_on_the_results": {"doubts": ["In DFT 3 of its 4 starts didn't stay whole, and the lowest of those became 2 O*, so this minimum may be a high and short-lived one, whose energy is no guide to how strongly the face binds it."]}, "run_times": ["a search for a fragment's poses with the learned potential PET-MAD (110 atoms): 485 s on 16 vCPUs (Intel Xeon).", "relaxations with a learned potential, and not DFT (110 atoms): 5 s on one shared H100.", "rev-vdW-DF2 relaxation of a slab, 5 runs (108 to 110 atoms): 33 to 1,207 s each on 16 vCPUs (AMD EPYC, Intel Xeon).", "rev-vdW-DF2 single point on a slab, with a search for lower electronic states, 3 runs (108 to 110 atoms): 26 to 527 s each on 16 vCPUs (AMD EPYC).", "r²SCAN+rVV10 single point on a slab, with a search for lower electronic states, 2 runs (108 to 110 atoms): 128 to 244 s each on 16 vCPUs (AMD EPYC).", "optB88-vdW single point on a slab, with a search for lower electronic states, 2 runs (108 to 110 atoms): 47 to 71 s each on 16 vCPUs (AMD EPYC).", "RPBE single point on a slab, with a search for lower electronic states, 2 runs (108 to 110 atoms): 45 to 70 s each on 16 vCPUs (AMD EPYC).", "rev-vdW-DF2 force constants of an adsorbate by finite differences in the DFT code (110 atoms): 650 s on 16 vCPUs (Intel Xeon)."]}